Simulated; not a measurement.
{"formula": "TaMoO4", "space_group": "I4_1md", "property": "infrared spectrum", "method": {"name": "r²SCAN+U (U = 2.7 eV on Mo), from the harmonic vibrations at Γ and the Born charges, with those charges from Berry phases, and with the electronic permittivity in HSE06", "program": "dft", "known_error": "In our tests of r²SCAN on 200 measured infrared and Raman lines of 41 crystals, half of the frequencies were within 1.6% and nine in ten within 7%, soft ones worst, but no intensity was compared with a measurement; none of those tests was on a magnet."}, "notes": ["In our tests HSE06's electronic permittivity was 5% below the measured one in MnO, and 7 to 25% below PBEsol+U's in four oxides.", "By symmetry, the optical modes are 6B1 + 2B2, seen in Raman spectra alone; 5A1 + 9E, seen in both Raman and infrared spectra; and 2A2, seen in neither.", "Only a few kinds of bond are examined in naming a mode's motion, so it may also stretch others.", "The lines are at their harmonic, transverse frequencies. Stability away from Γ wasn't calculated. Intensities are areas, averaged over directions and for a mole of the formula as it's written. A relative one has the largest as 100, and is null where symmetry forbids the line. Brackets give the direction of the field that is absorbed. Only the main shares of the kinetic energy are given.", "The values leave out spin–orbit coupling.", "The remaining notes are on the crystal's structure and ground state.", "The gap in r²SCAN+U may be too narrow, but a U on Mo or W can also open a gap in a crystal that is really a metal.", "r²SCAN+U can choose the wrong magnetic order, or give one to a crystal that really has none.", "A U can give moments to a compound with one d electron that really has none, as it does the metal SrVO₃, and VO₂, whose ions really pair."], "caution": "The crystal's structure or ground state is in some doubt; see the notes after the results.", "structure": {"cell": {"a": 6.888, "c": 5.902}, "sites": [["Ta", "4a", 0, 0, 0], ["Mo", "4a", 0, 0, 0.4732], ["O", "8b", 0, 0.2853, 0.47], ["O", "8b", 0, 0.2933, 0.9969]], "relaxed_in": "r²SCAN+U (U = 2.7 eV on Mo)", "starting_structure": "a guess, made by putting other elements into another crystal's structure, and relaxing or resizing it with learned potentials"}, "values": {"infrared_active_lines": 14, "strongest_line_cm-1": 666, "its_intensity_km_per_mol": 2913, "total_intensity_km_per_mol": 9185, "highest_polar_longitudinal_frequency_cm-1": 819, "lines": [{"frequency_cm-1": 111, "symmetry": "E (⊥ c)", "relative_intensity": 35, "raman_active": true, "kinetic_energy": "O 60%, Ta 27%"}, {"frequency_cm-1": 123, "symmetry": "B2", "relative_intensity": null, "raman_active": true, "kinetic_energy": "O 100%"}, {"frequency_cm-1": 126, "symmetry": "B1", "relative_intensity": null, "raman_active": true, "kinetic_energy": "Ta 86%"}, {"frequency_cm-1": 168, "symmetry": "E (⊥ c)", "relative_intensity": 1, "raman_active": true, "kinetic_energy": "Ta 60%, Mo 27%"}, {"frequency_cm-1": 174, "symmetry": "E (⊥ c)", "relative_intensity": 9, "raman_active": true, "kinetic_energy": "O 49%, Ta 28%, Mo 23%"}, {"frequency_cm-1": 195, "symmetry": "B1", "relative_intensity": null, "raman_active": true, "kinetic_energy": "Mo 81%"}, {"frequency_cm-1": 207, "symmetry": "A1 (∥ c)", "relative_intensity": 16, "raman_active": true, "kinetic_energy": "Mo 51%, Ta 41%"}, {"frequency_cm-1": 225, "symmetry": "E (⊥ c)", "relative_intensity": 38, "raman_active": true, "kinetic_energy": "O 70%, Mo 26%"}, {"frequency_cm-1": 265, "symmetry": "A2", "relative_intensity": null, "raman_active": false, "kinetic_energy": "O 100%"}, {"frequency_cm-1": 269, "symmetry": "B2", "relative_intensity": null, "raman_active": true, "kinetic_energy": "O 100%"}, {"frequency_cm-1": 305, "symmetry": "E (⊥ c)", "relative_intensity": 4, "raman_active": true, "kinetic_energy": "Mo 70%, Ta 25%"}, {"frequency_cm-1": 340, "symmetry": "A1 (∥ c)", "relative_intensity": 46, "raman_active": true, "kinetic_energy": "O 82%", "motion": "stretches Ta–O"}, {"frequency_cm-1": 413, "symmetry": "A2", "relative_intensity": null, "raman_active": false, "kinetic_energy": "O 100%"}, {"frequency_cm-1": 420, "symmetry": "E (⊥ c)", "relative_intensity": 4, "raman_active": true, "kinetic_energy": "O 99%", "motion": "stretches Mo–O"}, {"frequency_cm-1": 431, "symmetry": "B1", "relative_intensity": null, "raman_active": true, "kinetic_energy": "O 90%", "motion": "stretches Mo–O"}, {"frequency_cm-1": 462, "symmetry": "A1 (∥ c)", "relative_intensity": 3, "raman_active": true, "kinetic_energy": "O 94%", "motion": "stretches Ta–O and Mo–O"}, {"frequency_cm-1": 466, "symmetry": "E (⊥ c)", "relative_intensity": 6, "raman_active": true, "kinetic_energy": "O 98%", "motion": "stretches Ta–O"}, {"frequency_cm-1": 488, "symmetry": "B1", "relative_intensity": null, "raman_active": true, "kinetic_energy": "O 97%", "motion": "stretches Ta–O and Mo–O"}, {"frequency_cm-1": 493, "symmetry": "E (⊥ c)", "relative_intensity": 47, "raman_active": true, "kinetic_energy": "O 94%", "motion": "stretches Ta–O"}, {"frequency_cm-1": 572, "symmetry": "A1 (∥ c)", "relative_intensity": 2, "raman_active": true, "kinetic_energy": "O 99%", "motion": "stretches Ta–O and Mo–O"}, {"frequency_cm-1": 666, "symmetry": "E (⊥ c)", "relative_intensity": 100, "raman_active": true, "kinetic_energy": "O 93%", "motion": "stretches Mo–O"}, {"frequency_cm-1": 673, "symmetry": "B1", "relative_intensity": null, "raman_active": true, "kinetic_energy": "O 99%", "motion": "stretches Ta–O"}, {"frequency_cm-1": 738, "symmetry": "A1 (∥ c)", "relative_intensity": 5, "raman_active": true, "kinetic_energy": "O 98%", "motion": "stretches Mo–O and Ta–O"}, {"frequency_cm-1": 836, "symmetry": "B1", "relative_intensity": null, "raman_active": true, "kinetic_energy": "O 100%", "motion": "stretches Mo–O and Ta–O"}]}, "ground_state": {"method": "r²SCAN+U", "program": "dft", "energy_above_hull_meV_per_atom": 205, "magnetic_order": "ferromagnetic"}, "notes_on_the_results": {"notes": ["The Born charges, as means over directions and each element's atoms, are 7.72 for Ta, 3.28 for Mo and −2.75 for O. A line's dipole needn't follow from the mean Born charges, since their principal values run from 0.61 to 6.86 for Mo and from −4.83 to −1.12 for O.", "The remaining notes are on the crystal's structure and ground state.", "The crystal lies 205 meV per atom above another structure of this formula, one from our own calculations in space group P-42_1m.", "The gap depends on the magnetic order: on the k-points of the final runs in r²SCAN+U, an order with opposed spins at +5.3 meV per Mo has a gap about 0.4 eV wider than the given order's."]}, "run_times": {"this_property": ["r²SCAN+U finite-difference Γ-point phonons with their ground state (12 atoms, 192 k-points, spin-polarised): 4.3 min on 16 vCPUs (AMD EPYC).", "r²SCAN+U single point with Berry-phase polarisation (12 atoms, 7×7×7 k-mesh, spin-polarised): 27 s on 4 vCPUs (Intel Xeon).", "r²SCAN+U single point with Berry-phase polarisation, 14 runs (12 atoms, 7×7×7 k-mesh, spin-polarised): 12 to 39 s each on 16 vCPUs (AMD EPYC), summing to 5.2 min.", "HSE06 single point (12 atoms, 4×4×4 k-mesh, spin-polarised): 80 s on 16 vCPUs (AMD EPYC).", "HSE06 DFPT permittivity and Born charges with their ground state (12 atoms, 4×4×4 k-mesh, further k-points of its own for the field's response, spin-polarised): 5.2 min on 32 vCPUs (Intel Xeon).", "Together these used 5.7 vCPU-hours."]}}